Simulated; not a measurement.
{"title": "A matched pair for the selective deposition of HfO₂: Hf(NMe₂)₄, with butanal as the inhibitor, on TiSi₂(001) and on HfO₂", "precursor": "Hf(NMe₂)₄ [tetrakis(dimethylamido)hafnium]", "inhibitor": "butanal", "co-reactant": "H₂O [water]", "series": ["Selective deposition: Hf(NMe₂)₄ [tetrakis(dimethylamido)hafnium], after butanal, on two surfaces. The first is each member in turn, and the second is amorphous HfO₂ with 6.7 OH per nm²", "Selective deposition: Hf(NMe₂)₄ [tetrakis(dimethylamido)hafnium], after each inhibitor, on two surfaces. The first is bare C54-TiSi₂(001), and the second is amorphous HfO₂ with 6.7 OH per nm²"], "method": "Plane-wave PAW DFT, on periodic slabs. Learned potentials quenched any glass and proposed the poses and paths, and r²SCAN+rVV10 refined the lowest, so it gives the structures, bond lengths and charges. The other functionals' energies are single points on those structures, with hybrids only where the slab has a gap. A lower pose or path may exist, and only a few sorts of first reaction were searched. On a layer those were up to three sorts at what is left of the surface, and one attack on the inhibitor.", "known_errors": "Such calculations failed our test of whether they predict a measured selectivity. A kinetic rule, which we fixed beforehand, turned their energies into a call of growth on one surface, on the other, or with no selectivity. It was right for 22 of 50 published cases (44%), where always saying “no selectivity” is right for 25. Of the 25 selective cases it got 6 and had 3 backwards, and it called 9 of the other 25 selective. Where all the functionals agreed it was right for 19 of 38. On 24 further cases it got 11, as does that same guess. This tests the slabs, the energies and that rule together, and says nothing of any one energy's accuracy. The simpler comparisons of rates that are given here weren't tested themselves, and neither they nor the methods' agreement should be read as a forecast of whether or where a film grows. Each surface is one small, ideal patch, which is taken to stay as it is. A rate is that of the most reactive site that was found, however scarce, so a face with few such sites can seem as reactive as one with many. Steps, grain boundaries, dirt, later reactions, the precursor's decomposition in the gas and the growth of nuclei are left out, so a ratio of first steps' rates isn't a film's selectivity. This method's transition states missed our check against measurements: r²SCAN+rVV10 put 18 of 19, mostly of small molecules on silicon and metals, lower against the gas than experiments do, and was off by 0.38 eV on average (76% of their mean size, or 3.7 decades in a rate at 250 °C), and rev-vdW-DF2 by 0.30 eV (59%). A second check judged r²SCAN+rVV10's mean errors by pass marks that we fixed beforehand. Its measurements are mostly of small molecules, and its desorptions mostly of weakly bound ones, near 200 K. The 55 free-energy barriers to desorption from metals were 22% off, mostly too high, which passes, but is no better than guessing one value for all (rev-vdW-DF2 was 30% off, mostly too low, and misses). Without Au and Ag r²SCAN+rVV10's error is 32%, which would miss. The 31 on bare oxides and graphite were 18% off, which passes (rev-vdW-DF2 was 29% off, and misses). The 20 prefactors of desorption were 1.5 decades off, mostly too high, which only just passes, but is no better than guessing one value for all. The 16 free-energy barriers to a first reaction on metals were 26% off, mostly too low, which misses (rev-vdW-DF2 was 26% off, mostly too low, and misses). The 14 free-energy barriers to a layer's decomposition on metals were 51% off, mostly too high, which misses, and is no better than guessing one value for all (rev-vdW-DF2 was 50% off, and misses). The worst was four times too high, in a perfect layer that left its fragments no free site, and 3 more layers gave no value. The 10 chances that a precursor reacts at a collision were 4.2 decades off, too high in 8, which misses, and is no better than guessing one value for all (rev-vdW-DF2 was 4.0 decades off, too high in 8, and misses). About half of those references are our estimates from the dose that saturates a face, whereas the calculation is for its best site. The 12 chances that H₂ or CH₄ reacts at a collision with a metal were 1.6 decades off, too high in 12, which passes (rev-vdW-DF2 was 1.0 decades off, too high in 10, and passes). The 43 full layers' densities were 27% off, which misses. On metals the outcome was right for 42 of 43 molecules that react on heating, and 18 of 27 that leave whole, which misses. Another 5 of its slowest cases hadn't ended. No rate was checked for a precursor of Mo, Ru or Hf, on a native oxide, or for any precursor on a layer. The TiSi₂(001) slab isn't in its lowest form. The values here count from the slab as it was prepared, unless they say otherwise. We didn't test whether a state has taken a lower form.", "definitions": "Energies are electronic ones, in eV, with no zero-point term. A binding energy, a top and a reaction energy count from the surface and the molecule apart, and are negative where they lie lower. A reaction's top is its highest saddle, or what stands in for one, and its products may lie higher still. Its barrier is that top above the whole molecule's bound state, as it's given. No barrier was searched between that state and the gas or a path's start, so the desorption barrier is taken as the binding's size. A reaction's values are those of the site where its path was followed, and its product may lie lower at another. A table of the fastest reaction's rates takes each method's own fastest at each temperature. But on a layer each reaction's way in from the gas was followed too, and gives the top where it's the harder step. A layer's loss counts from the intact layer, with any co-reactant apart. It's that of one of the better-held molecules, so a weaker one may go sooner, and the last ones later. A method that has no value for it is given r²SCAN+rVV10's in the fates. Those and the uptakes are a freshly dosed layer's, before any co-reactant. A star marks what is bound to the surface, and ·H a molecule or ligand that has taken up a hydrogen.", "rates": {"about": "Rates are by transition-state theory, from each named method's energies on r²SCAN+rVV10's structures, with a value for each temperature. The spread is the range of the methods' logarithms. rev-vdW-DF2 and optB88-vdW are close kin, so their agreement shows little. Gases are ideal, with their translation, rigid rotation, symmetry number and spin. Calculated vibrations are r²SCAN+rVV10's harmonic ones, of the whole molecule and of the surface's light atoms that it engages. A small imaginary one counts as real, and any under 50 cm⁻¹ is raised to that. Estimated vibrations come from a rule of ours, which turns a gas's rigid motions into soft vibrations and is fitted to calculated ones, so their prefactors are only typical ones. On 919 calculated states, most of them outside that fit, it misses the free energy's thermal part by 12% on average (about 13-fold in a rate at 280 °C), and by far more with bulky ligands, so it's shifted to match a like calculated state where there is one. For a bulky precursor that is bonded or reacting on an insulator's layer, that shift instead comes from fits of ours to how tightly its structure is held, made on about 4,000 calculated states. With each face left out in turn, they miss those states' thermal part by 5% on average (about threefold in a rate at 250 °C). They're less sure in the most crowded states, and at a top that is no saddle. On a conductor's layer the same fits are used, and are less sure, since they were made on insulators. They're corrected there by half of their mean miss on the clean face, for that precursor or else for others. Every site is taken to cover 0.2 nm², to match the calculated one, to ignore its neighbours and to trap each molecule that strikes it while it's empty. Desorption follows from that by detailed balance. “At once” marks a constant over kT/h, about 10¹³ s⁻¹, where this theory fails and no spread is given. A reaction's rate is how fast an unreacted site is converted for good, if that were its only reaction. A product can fall back until its by-product leaves, or until a further step uses it up, which is assumed to take a second. Only the time that a site spends unreacted is counted, so a rate can exceed that step's. A layer's group that leaves as a molecule counts as lost only once it's in the gas. An H atom that splits off an arriving molecule on a metal is assumed not to return. The rate includes the wait for a molecule, so it can't exceed the collisions, and methods that all reach that limit may still differ on the barrier. Tunnelling, other conformers and a weakly bound molecule's free gliding are left out, so the spread isn't the whole error. These are single steps on an ideal face, and not rates of growth.", "celsius": [150, 250, 350], "pressures_Pa": {"precursor": 10, "inhibitor": 100, "co-reactant": 100}}, "surfaces": {"TiSi₂(001)": {"is": "bare C54-TiSi₂(001)", "note": "This four-layer slab takes a slight (2×1) distortion, which is calculated and not a measured one.", "work_function_eV": {"r²SCAN+rVV10": 3.84}}, "HfO₂": {"is": "amorphous HfO₂ with 6.7 OH per nm²", "note": "This is one patch of 1.2 nm² of one glass, whose sites differ from each other and from other patches'.", "slab's_band_edges_from_the_vacuum_eV": {"r²SCAN+rVV10": {"highest_filled": -5.69, "lowest_empty": -1.4}, "HSE06-D3(BJ)": {"highest_filled": -6.39, "lowest_empty": -1.07}}}}, "precursor_on_the_clean_surfaces": {"TiSi₂(001)": {"cell": "1.57 nm², 96 atoms before the gas, 3×3 k-points and 510 eV", "whole_molecule": {"held_by": "2 bonds between its N and the face's Ti and 2 bonds between its Hf and the face's Si", "shortest_distances_Å": {"its N to the face's Ti": 2.12, "its Hf to the face's Si": 2.86}, "its_most_stretched_bond": "Hf–N, by 15%", "bader_charge_of_the_bound_molecule_e": -0.24, "binding_energy_eV": {"r²SCAN+rVV10": -3.48, "rev-vdW-DF2": -3.19, "optB88-vdW": -3.33, "spread": "0.29 eV (8%)"}, "vibrations": "calculated", "desorption": {"log10_rate_constant_per_second": {"r²SCAN+rVV10": [-16.4, -8.7, -3.6], "rev-vdW-DF2": [-13.1, -6.0, -1.3], "optB88-vdW": [-14.8, -7.4, -2.4], "spread": [3.3, 2.7]}}}, "fastest_reaction_by_r²SCAN+rVV10_at_250_C": {"equation": "Hf(NMe₂)₄ → C₈H₂₃HfN₄* + H*, by C–H scission", "doubts": ["Some of these results are doubtful; see the notes after them."], "sort": "scission of one of its C–H bonds", "lengths_at_its_top_Å": {"C–H, parting": 1.62}, "bader_charge_of_the_gas's_atoms_at_its_end_e": -1.29, "barrier_eV": {"r²SCAN+rVV10": 1.02, "rev-vdW-DF2": 0.94, "optB88-vdW": 1.03, "spread": "0.09 eV (9%)"}, "reaction_energy_eV": {"r²SCAN+rVV10": -2.76, "rev-vdW-DF2": -2.57, "optB88-vdW": -2.61, "spread": "0.19 eV (7%)"}, "vibrations": "calculated", "notes_on_the_results": {"doubts": ["By r²SCAN+rVV10 at 250 °C its H could return within a second, so its rate holds only if that H is carried off.", "Its reaction energy is that of a lower form of the product, to which no way was calculated."]}}, "log10_rate_of_the_fastest_reaction_per_site_per_second": {"r²SCAN+rVV10": [2.5, 3.9, 4.0], "rev-vdW-DF2": [3.3, 4.1, 4.0], "optB88-vdW": [3.9, 4.0]}, "other_reactions": [{"equation": "Hf(NMe₂)₄ → Hf(NMe₂)₃* + NMe₂*", "doubts": ["Some of these results are doubtful; see the notes after them."], "r²SCAN+rVV10": {"reaction_energy_eV": -3.54}, "notes_on_the_results": {"doubts": ["At 250 °C its product mostly falls back.", "Its reaction energy is that of a lower form of the product, to which no way was calculated."]}}]}, "HfO₂": {"cell": "1.19 nm², 105 atoms before the gas, 1×1 k-points and 540 eV", "doubts": ["Some of these results are doubtful; see the notes after them."], "whole_molecule": {"held_by": "1 bond between its Hf and the face's O, 1 bond between its N and the face's Hf and 1 hydrogen bond between its N and the face's H", "shortest_distances_Å": {"its Hf to the face's O": 2.13, "its N to the face's Hf": 2.33, "its N to the face's H": 1.88}, "its_most_stretched_bond": "Hf–N, by 11%", "bader_charge_of_the_bound_molecule_e": 0.07, "binding_energy_eV": {"r²SCAN+rVV10": -2.19, "rev-vdW-DF2": -1.83, "optB88-vdW": -2.14, "HSE06-D3(BJ)": -2.18, "ωB97M-V": -2.24, "spread": "0.41 eV (19%)"}, "vibrations": "calculated", "desorption": {"log10_rate_constant_per_second": {"r²SCAN+rVV10": [-2.5, 2.2, 5.5], "rev-vdW-DF2": [1.7, 5.7, 8.3], "optB88-vdW": [-1.9, 2.7, 5.9], "HSE06-D3(BJ)": [-2.4, 5.5], "ωB97M-V": [-3.2, 1.7, 5.0]}}}, "fastest_reaction_by_r²SCAN+rVV10_at_250_C": {"equation": "O–H* + Hf(NMe₂)₄ → O–Hf(NMe₂)₃* + HNMe₂", "doubts": ["Some of these results are doubtful; see the notes after them."], "sort": "exchange of its NMe₂ with the face's O–H", "lengths_at_its_top_Å": {"O–H, parting": 1.1, "H–N, forming": 1.5, "Hf–O, forming": 2.56}, "barrier_eV": {"r²SCAN+rVV10": 0.13, "rev-vdW-DF2": 0.16, "optB88-vdW": 0.12, "HSE06-D3(BJ)": 0.13, "ωB97M-V": 0.11, "spread": "0.05 eV (38%)"}, "desorption_barrier_of_the_by_product_eV": {"r²SCAN+rVV10": 1.08, "rev-vdW-DF2": 0.94, "optB88-vdW": 1.08, "HSE06-D3(BJ)": 0.92, "ωB97M-V": 1.17, "spread": "0.25 eV (23%)"}, "vibrations": "calculated and estimated", "notes_on_the_results": {"doubts": ["Another proposed path, which might be lower, came to nothing in DFT."]}}, "log10_rate_of_the_fastest_reaction_per_site_per_second": {"r²SCAN+rVV10": [4.1, 4.1, 4.0], "rev-vdW-DF2": [4.1, 4.1, 3.9], "optB88-vdW": [4.1, 4.1, 4.0], "HSE06-D3(BJ)": [4.1, 4.1, 4.0], "ωB97M-V": [4.1, 4.1, 4.0], "spread": [0.0, 0.0, 0.1]}, "other_reactions": [{"equation": "Hf(NMe₂)₄ → HfC₈H₂₄N₄(H)*, with what it took from the face in brackets", "no_result": "DFT followed it, but its top, its product or its rate was unsound, so its values are left out. As calculated it wasn't clearly faster than those that are given, though it might be."}, {"equation": "Hf(NMe₂)₄ → Hf(NMe₂)₃* + NMe₂*", "no_result": "DFT followed it, but its top, its product or its rate was unsound, so its values are left out. As calculated it wasn't clearly faster than those that are given, though it might be."}], "notes_on_the_results": {"doubts": ["The face has rearranged under the bound molecule, in that 1 of its Hf–O bonds parted. The binding includes that, and no barrier to it was searched for."]}}}, "inhibitor_on_the_clean_surfaces": {"TiSi₂(001)": {"cell": "1.57 nm², 96 atoms before the gas, 3×3 k-points and 540 eV", "doubts": ["Some of these results are doubtful; see the notes after them."], "whole_molecule": {"held_by": "1 bond between its O and the face's Si, 1 bond between its C and the face's Si and 1 bond between its O and the face's Ti", "shortest_distances_Å": {"its O to the face's Si": 1.8, "its C to the face's Si": 1.97, "its O to the face's Ti": 2.22}, "its_most_stretched_bond": "C–O, by 21%", "bader_charge_of_the_bound_molecule_e": -1.54, "binding_energy_eV": {"r²SCAN+rVV10": -2.45, "rev-vdW-DF2": -2.27, "optB88-vdW": -2.32, "spread": "0.18 eV (7%)"}, "vibrations": "calculated", "desorption": {"log10_prefactor_per_second_at_250_C": 18.8, "log10_rate_constant_per_second": {"r²SCAN+rVV10": [-9.5, -4.0, -0.4], "rev-vdW-DF2": [-7.4, 1.0], "optB88-vdW": [-7.9, -2.8, 0.7]}}}, "fastest_reaction_by_r²SCAN+rVV10_at_250_C": {"equation": "butanal → C₄H₇O* + H*, by C–H scission", "doubts": ["Some of these results are doubtful; see the notes after them."], "sort": "scission of one of its C–H bonds", "lengths_at_its_top_Å": {"C–H, parting": 1.71}, "bader_charge_of_the_gas's_atoms_at_its_end_e": -2.44, "barrier_eV": {"r²SCAN+rVV10": 0.81, "rev-vdW-DF2": 0.71, "optB88-vdW": 0.79, "spread": "0.10 eV (12%)"}, "top_eV": {"r²SCAN+rVV10": -1.64, "rev-vdW-DF2": -1.56, "optB88-vdW": -1.53, "spread": "0.11 eV (7%)"}, "reaction_energy_eV": {"r²SCAN+rVV10": -2.13, "rev-vdW-DF2": -1.98, "optB88-vdW": -1.97, "spread": "0.16 eV (8%)"}, "vibrations": "calculated", "log10_prefactor_per_second_at_250_C": 12.4, "notes_on_the_results": {"doubts": ["By r²SCAN+rVV10 at 250 °C its H could return within a second, so its rate holds only if that H is carried off.", "Its reaction energy is that of a lower form of the product, to which no way was calculated."]}}, "log10_rate_of_the_fastest_reaction_per_site_per_second": {"r²SCAN+rVV10": [4.4, 5.3, 5.4], "rev-vdW-DF2": [5.2, 5.4, 5.4], "optB88-vdW": [4.6, 5.4, 5.4], "spread": [0.8, 0.1, 0.0]}, "notes_on_the_results": {"doubts": ["The bound molecule has a bond far longer than in the gas (C–O, by 21%), so it's only loosely called whole."]}}, "HfO₂": {"cell": "1.19 nm², 105 atoms before the gas, 1×1 k-points and 540 eV", "whole_molecule": {"held_by": "1 bond between its O and the face's Hf", "shortest_distances_Å": {"its O to the face's Hf": 2.38}, "bader_charge_of_the_bound_molecule_e": 0.0, "binding_energy_eV": {"r²SCAN+rVV10": -1.22, "rev-vdW-DF2": -1.01, "optB88-vdW": -1.24, "HSE06-D3(BJ)": -1.23, "ωB97M-V": -1.28, "spread": "0.27 eV (22%)"}, "vibrations": "calculated", "desorption": {"log10_prefactor_per_second_at_250_C": 17.8, "log10_rate_constant_per_second": {"r²SCAN+rVV10": [4.5, 7.1, 8.8], "rev-vdW-DF2": [7.0, 9.1, 10.5], "optB88-vdW": [4.4, 7.0, 8.7], "HSE06-D3(BJ)": [4.5, 7.0, 8.7], "ωB97M-V": [3.9, 6.5, 8.3], "spread": [3.1, 2.6, 2.2]}}}, "fastest_reaction_by_r²SCAN+rVV10_at_250_C": {"equation": "butanal → C₄H₇O* + H*, as an enolate", "doubts": ["Some of these results are doubtful; see the notes after them."], "sort": "loss of a proton from the carbon next to its C=O", "lengths_at_its_top_Å": {"C–H, parting": 1.37, "H–O, forming": 1.28, "O–Hf, forming": 2.19}, "bader_charge_of_the_gas's_atoms_at_its_end_e": -0.1, "barrier_eV": {"r²SCAN+rVV10": 0.86, "rev-vdW-DF2": 0.85, "optB88-vdW": 0.95, "HSE06-D3(BJ)": 0.96, "ωB97M-V": 1.2, "spread": "0.35 eV (41%)"}, "top_eV": {"r²SCAN+rVV10": -0.36, "rev-vdW-DF2": -0.16, "optB88-vdW": -0.28, "HSE06-D3(BJ)": -0.27, "ωB97M-V": -0.08, "spread": "0.28 eV (78%)"}, "reaction_energy_eV": {"r²SCAN+rVV10": -0.99, "rev-vdW-DF2": -0.76, "optB88-vdW": -0.91, "HSE06-D3(BJ)": -1.02, "ωB97M-V": -0.86, "spread": "0.26 eV (26%)"}, "vibrations": "calculated", "log10_prefactor_per_second_at_250_C": 12.6, "notes_on_the_results": {"doubts": ["By r²SCAN+rVV10 at 250 °C its product mostly falls back, so its rate rests on the assumed further step, and would be higher if that is quicker.", "Its reaction energy is that of a lower form of the product, to which no way was calculated."]}}, "log10_rate_of_the_fastest_reaction_per_site_per_second": {"r²SCAN+rVV10": [-5.0], "rev-vdW-DF2": [-4.0, -5.7, -6.8], "optB88-vdW": [-3.4, -4.3, -5.6], "HSE06-D3(BJ)": [-2.0, -3.2, -4.7], "ωB97M-V": [-4.2, -4.6, -5.8]}, "other_reactions": [{"equation": "butanal → butanal*, bound by its C and its O", "r²SCAN+rVV10": {"reaction_energy_eV": -0.92}, "notes_on_the_results": {"doubts": ["At 250 °C its product mostly falls back."]}}, {"equation": "O–H* + butanal → O–(butanal·H)*", "r²SCAN+rVV10": {"reaction_energy_eV": -0.75}, "notes_on_the_results": {"doubts": ["At 250 °C its product mostly falls back.", "A neighbouring proton served, and at the path's end its group hasn't got the reacting group's own in return."]}}]}}, "inhibitor_layers": {"TiSi₂(001)": {"form": "a layer of C₄H₇O and H from butanal, held by O–Ti, C–Si and C–Ti bonds (butanal → C₄H₇O* + H*)", "molecules_in_the_cell": 6, "molecules_per_nm2": 3.8, "height_Å": 5.3, "bonds_to_the_face": {"C–Ti": {"for_each_molecule": 1.2, "mean_Å": 2.44}, "C–Si": {"for_each_molecule": 2.0, "mean_Å": 2.03}, "O–Ti": {"for_each_molecule": 1.0, "mean_Å": 1.96}, "O–Si": {"for_each_molecule": 0.3, "mean_Å": 1.72}}, "share_of_the_face_hidden_from_above": 0.89, "widest_opening_from_above_Å": 2.0, "widest_opening_with_one_missing_Å": 3.1, "energy_of_adding_the_first_eV": {"r²SCAN+rVV10": -2.01, "rev-vdW-DF2": -1.87, "optB88-vdW": -1.85, "spread": "0.16 eV (8%)"}, "loss_by_heat": {"equation": "C₄H₇O* → C₃H₇* + CO*", "doubts": ["Some of these results are doubtful; see the notes after them."], "top_eV": {"r²SCAN+rVV10": 1.55, "rev-vdW-DF2": 1.47, "optB88-vdW": 1.45, "spread": "0.10 eV (6%)"}, "reaction_energy_eV": {"r²SCAN+rVV10": 1.34, "rev-vdW-DF2": 1.3, "optB88-vdW": 1.23, "spread": "0.11 eV (8%)"}, "vibrations": "calculated and estimated", "log10_rate_of_crossing_its_top_per_molecule_per_second": {"r²SCAN+rVV10": [-4.6, -1.2, 1.2], "rev-vdW-DF2": [-3.6, -0.4, 1.9], "optB88-vdW": [-3.4, -0.2, 2.0], "spread": [1.2, 1.0, 0.8]}, "notes_on_the_results": {"doubts": ["By r²SCAN+rVV10 at 250 °C its product mostly falls back, so its rate of crossing is an upper limit on its decomposing by this path.", "In C₄H₇O* → C₃H₇* + CO* nothing was followed to the gas. Its products lie where the path ended, which may be far above their lowest places. So the molecule may decompose nearly as fast as it crosses that top."]}}, "loss_by_H₂O": {"equation": "C₄H₇O* + H₂O → butanal + OH*", "doubts": ["Some of these results are doubtful; see the notes after them."], "top_eV": {"r²SCAN+rVV10": -0.36, "rev-vdW-DF2": -0.31, "optB88-vdW": -0.38, "spread": "0.07 eV (19%)"}, "reaction_energy_with_the_by_product_in_the_gas_eV": {"r²SCAN+rVV10": 0.36, "rev-vdW-DF2": 0.33, "optB88-vdW": 0.32, "spread": "0.04 eV (11%)"}, "vibrations": "calculated", "log10_rate_per_molecule_per_second": {"r²SCAN+rVV10": [-3.4, 0.6, 3.3], "rev-vdW-DF2": [-2.0, 1.8, 4.2], "optB88-vdW": [-3.9, 0.3, 3.0], "spread": [1.9, 1.5, 1.2]}, "notes_on_the_results": {"doubts": ["Its path passes through a minimum at -1.51 eV in r²SCAN+rVV10, and its rate includes the wait there, with another state's vibrations standing in for that minimum's.", "One of its bonds parts where no saddle was located, so its saddle is that of another stage.", "The layer is crowded, in that its weakest molecule gains 0.9 eV less than a lone one in r²SCAN+rVV10. Any one molecule's loss can relieve that, so a fast loss may only thin the layer."]}}}, "HfO₂": {"no_layer": "No layer was built, since by r²SCAN+rVV10 the whole molecule leaves within a second even at 100 °C, and no reaction that was found would leave a lasting product within an hour at 1 kPa and up to 400 °C."}}, "precursor_on_a_full_layer": {"TiSi₂(001)": {"note": "These take the layer as given, though r²SCAN+rVV10 doesn't show it to stay at 350 °C.", "cell": "1.57 nm², with 174 atoms in the slab and its layer, 2×2 k-points and a cutoff of 540 eV", "doubts": ["Some of these results are doubtful; see the notes after them."], "not_searched": ["The products of scission of its Hf–NMe₂ bond didn't keep their bonds as DFT relaxed them."], "whole_molecule": {"held_by": "no bond or hydrogen bond, going by distances", "shortest_distances_Å": {"its Hf to an inhibitor's H": 3.07}, "height_of_its_Hf_above_the_undisturbed_layer's_highest_heavy_atom_Å": 1.4, "bader_charge_of_the_bound_molecule_e": 0.01, "binding_energy_eV": {"r²SCAN+rVV10": -0.99, "rev-vdW-DF2": -0.88, "optB88-vdW": -1.3, "spread": "0.42 eV (42%)"}, "vibrations": "estimated", "desorption": {"log10_prefactor_per_second_at_250_C": 19.1, "log10_rate_constant_per_second": {"r²SCAN+rVV10": [8.6, 10.6, 12.0], "rev-vdW-DF2": [9.9, 11.7, 12.9], "optB88-vdW": [5.0, 7.7, 9.5], "spread": [4.9, 4.0, 3.4]}}}, "fastest_reaction_by_r²SCAN+rVV10_at_250_C": {"equation": "Hf(NMe₂)₄ → C₈H₂₃HfN₄* + H*, by C–H scission", "doubts": ["Some of these results are doubtful; see the notes after them."], "sort": "scission of one of its C–H bonds", "lengths_at_its_top_Å": {"C–H, parting": 1.96}, "barrier_eV": {"r²SCAN+rVV10": 1.07, "rev-vdW-DF2": 1.04, "optB88-vdW": 1.05, "spread": "0.03 eV (3%)"}, "top_eV": {"r²SCAN+rVV10": 0.08, "rev-vdW-DF2": 0.16, "optB88-vdW": -0.25, "spread": "0.41 eV"}, "reaction_energy_eV": {"r²SCAN+rVV10": 0.06, "rev-vdW-DF2": 0.14, "optB88-vdW": -0.28, "spread": "0.42 eV"}, "vibrations": "estimated", "log10_prefactor_per_second_at_250_C": 11.2, "notes_on_the_results": {"doubts": ["By r²SCAN+rVV10 at 250 °C its H could return within a second, so its rate holds only if that H is carried off.", "Its saddle wasn't followed down to the reactants and the products.", "Its product has a HfC₈H₂₃N₄ with no bond to the face or the layer. Whether that would stay wasn't calculated.", "The search moved inhibitors by up to 2.2 Å across the face, and the energies include that. No barrier to those moves was calculated, so the layer may block more than this shows."]}}, "log10_rate_of_the_fastest_reaction_per_site_per_second": {"r²SCAN+rVV10": [-4.2, -4.2, -4.2], "rev-vdW-DF2": [-5.2, -5.0, -4.8], "optB88-vdW": [-0.4, -1.1, -1.5], "spread": [4.8, 3.9, 3.3]}, "notes_on_the_results": {"doubts": ["The search moved inhibitors by up to 2.0 Å across the face, and the energies include that. No barrier to those moves was calculated, so the layer may block more than this shows."]}}}, "precursor_on_a_layer_with_one_molecule_missing": {"TiSi₂(001)": {"note": "These take the layer as given, though r²SCAN+rVV10 doesn't show it to stay at 350 °C.", "cell": "1.57 nm², with 161 atoms in the slab and its layer, 2×2 k-points and a cutoff of 540 eV", "doubts": ["Some of these results are doubtful; see the notes after them."], "whole_molecule": {"held_by": "no bond or hydrogen bond, going by distances", "shortest_distances_Å": {"its H to an inhibitor's H": 2.19}, "height_of_its_Hf_above_the_undisturbed_layer's_highest_heavy_atom_Å": 1.4, "bader_charge_of_the_bound_molecule_e": 0.0, "binding_energy_eV": {"r²SCAN+rVV10": -1.02, "rev-vdW-DF2": -0.9, "optB88-vdW": -1.3, "spread": "0.40 eV (39%)"}, "vibrations": "estimated", "desorption": {"log10_prefactor_per_second_at_250_C": 19.1, "log10_rate_constant_per_second": {"r²SCAN+rVV10": [7.0, 9.3, 10.9], "rev-vdW-DF2": [8.4, 10.5, 11.8], "optB88-vdW": [3.6, 6.6, 8.6], "spread": [4.8, 3.9, 3.2]}}}, "fastest_reaction_by_r²SCAN+rVV10_at_250_C": {"equation": "Hf(NMe₂)₄ → C₈H₂₃HfN₄* + H*, by C–H scission", "doubts": ["Some of these results are doubtful; see the notes after them."], "sort": "scission of one of its C–H bonds", "lengths_at_its_top_Å": {"C–H, parting": 1.94}, "barrier_eV": {"r²SCAN+rVV10": 1.28, "rev-vdW-DF2": 1.22, "optB88-vdW": 1.25, "spread": "0.06 eV (5%)"}, "top_eV": {"r²SCAN+rVV10": 0.26, "rev-vdW-DF2": 0.32, "optB88-vdW": -0.05, "spread": "0.37 eV (142%)"}, "reaction_energy_eV": {"r²SCAN+rVV10": 0.13, "rev-vdW-DF2": 0.19, "optB88-vdW": -0.2, "spread": "0.39 eV (300%)"}, "vibrations": "estimated", "log10_prefactor_per_second_at_250_C": 11.4, "notes_on_the_results": {"doubts": ["By r²SCAN+rVV10 at 250 °C its H could return within a second, so its rate holds only if that H is carried off.", "Its product has a HfC₈H₂₃N₄ with no bond to the face or the layer. Whether that would stay wasn't calculated.", "The search moved inhibitors by up to 2.1 Å across the face, and the energies include that. No barrier to those moves was calculated, so the layer may block more than this shows."]}}, "log10_rate_of_the_fastest_reaction_per_site_per_second": {"r²SCAN+rVV10": [-5.0, -4.8, -4.6], "rev-vdW-DF2": [-5.8, -5.4, -5.2], "optB88-vdW": [-2.0, -1.8, -2.1], "spread": [3.8, 3.6, 3.1]}, "other_reactions": [{"equation": "[C₄H₇O]* + Hf(NMe₂)₄ → NMe₂* + [C₄H₇O]Hf(NMe₂)₃*, where the inhibitor's group is in square brackets", "doubts": ["Some of these results are doubtful; see the notes after them."], "r²SCAN+rVV10": {"top_eV": -0.02, "reaction_energy_eV": -0.34}, "notes_on_the_results": {"doubts": ["At 250 °C its product mostly falls back.", "Its saddle wasn't followed down to the reactants and the products."]}}], "notes_on_the_results": {"doubts": ["The search moved inhibitors by up to 1.8 Å across the face, and the energies include that. No barrier to those moves was calculated, so the layer may block more than this shows."]}}}, "comparison": {"about": "These are calculated steps on ideal slabs, and no forecast of whether or where a film grows, even where the methods agree. A rule that we built on such steps called 22 of 50 published cases of selective deposition rightly (44%), where always saying “no selectivity” gets 25. What follows comes from the same states as the rates above. The precursor's uptake is how often an empty site gains it for at least a second. Where the bound molecule stays that long, every collision is assumed to count, less any that a calculated saddle before that state turns back. Otherwise it's the collisions times the chance of its likeliest reaction that leaves its central atom there. It has a range where a product can fall back or carry that atom off, or where the whole molecule, if it ignored its neighbours, would fill most sites but leaves within a second, as the further step that uses that state up takes a second or no time. Where r²SCAN+rVV10 has a by-product leave within that second, its calculated exit is the further step, and gives no range. By our own criterion the inhibitor stays where a lone molecule takes the layer's form within 100 s at 100 Pa, and then can't return to the gas within a second. A form that loses an H to a metal, or an acidic one to a bare metallic nitride's N or a metal's adsorbed O (whose hop to the metal is assumed), stays instead unless it's over 0.2 eV uphill in free energy, with that H adsorbed or gone as H₂ at 0.1 Pa, and always where we lack the H's energy. The layer is then taken to be complete, unless heat removes one of its molecules, or takes one over the top of a scission on a metal (other than a β hydrogen's), within a second, which may only thin it, and the precursor then has no rate. Nor has it where a form that wouldn't last crosses such a top, or loses one of two fragments other than H, sooner than it returns to the gas. Otherwise, where no form stays the surface is taken to be clean, though a few molecules may still break there, and where only another form does, whose layer wasn't calculated, the precursor has no rate. A layer is full by our own cut-off on what a further molecule gains, and a missing molecule's site is as it was before the inhibitor came. Further bonds, cross-links and reactions of a molecule's leftover ligands are left out, and only a few sorts of loss were searched. A form that has given off a by-product is assumed not to return, though on a hydroxylated oxide it might, by taking a neighbouring OH's proton.", "the_inhibitor's_fate": {"TiSi₂(001)": {"r²SCAN+rVV10": ["stays but may not fill its layer", "stays but may not fill its layer", "thins or decomposes"], "rev-vdW-DF2": ["stays but may not fill its layer", "stays but may not fill its layer", "thins or decomposes"], "optB88-vdW": ["stays", "stays but may not fill its layer", "thins or decomposes"]}, "HfO₂": {"r²SCAN+rVV10": ["doesn't stay", "doesn't stay", "doesn't stay"], "rev-vdW-DF2": ["doesn't stay", "doesn't stay", "doesn't stay"], "optB88-vdW": ["doesn't stay", "doesn't stay", "doesn't stay"], "HSE06-D3(BJ)": ["doesn't stay", "doesn't stay", "doesn't stay"], "ωB97M-V": ["doesn't stay", "doesn't stay", "doesn't stay"]}}, "log10_of_the_precursor's_uptake_on_TiSi₂(001)_over_that_on_HfO₂": {"without the inhibitor": {"r²SCAN+rVV10": [0.0, 0.0, 0.0], "rev-vdW-DF2": [0.0, 0.0, 0.2], "optB88-vdW": [0.0, 0.0, 0.0], "spread": [0.0, 0.0, 0.2]}}, "at_250_C": {"the inhibitor": "By r²SCAN+rVV10, on TiSi₂(001) the inhibitor stays but may not fill its layer, and on HfO₂ it doesn't stay. On TiSi₂(001) heat breaks up a better-held molecule of the layer in very roughly 10^1 s (C₄H₇O* → C₃H₇* + CO*, +1.3 eV), though its fragments lie so high, where its path ended, that they would nearly always rejoin. What that leaves can differ from the calculated gap. On TiSi₂(001) H₂O removes a better-held molecule of the layer in very roughly 10^-1 s (C₄H₇O* + H₂O → butanal + OH*, +0.4 eV), which may only thin it, as it's crowded. What that leaves can differ from the calculated gap. On TiSi₂(001) the full layer's free energy is about 0.5 eV a cell above that of 5 of its 6 molecules, so it may not fill. On HfO₂ the inhibitor might stay by a reaction that was only partly calculated.", "without the inhibitor": "By r²SCAN+rVV10, on TiSi₂(001) the precursor binds by 3.5 eV and stays, and is assumed to be taken up at every collision, which is an upper limit, as any barrier on its way in is left out. On HfO₂ the precursor is taken up by reacting (O–H* + Hf(NMe₂)₄ → O–Hf(NMe₂)₃* + HNMe₂), at about 10^4 s⁻¹. Its calculated uptake is within tenfold on the two by all 3 methods. It's over 1 s⁻¹ on both by all 3 methods."}}}